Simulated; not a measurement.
{"formula": "ZrIr", "space_group": "Cmcm", "property": "surface energy and work function", "of": {"face": "(0 0 1)", "termination": "ZrIr, with ZrIr at 2.17 Å beneath it as cut"}, "method": {"name": "r²SCAN on a slab", "program": "dft", "known_error": "In our r²SCAN tests, work functions were 0.2 eV too low on average and up to 0.7 (37 faces of 16 crystals), and five elements' mean surface energies within 21% of measurement; compounds' are untested."}, "notes": ["The surface stress is rough: in our test on one face of a metal, it went from 0.8 to 1.9 N/m with the mesh and the thickness.", "The slab is bare and stoichiometric. A learned potential (PET-OMat) chose its cut and starting positions, from which r²SCAN relaxed it. A reconstruction may have been missed, and no other thickness was tried.", "The values leave out spin–orbit coupling."], "values": {"surface_energy_J_per_m2": 2.16, "work_function_eV": 4.12, "tensile_surface_stress_averaged_over_directions_N_per_m": 3.7, "outer_atoms_move_out_from_slab_middle_A": {"Zr": {"least": -0.17, "greatest": 0.1}, "Ir": -0.14}}, "structure": {"cell": {"a": 3.412, "b": 19.725, "c": 4.35}, "sites": [["Zr", "4c", 0, 0.0611, 0.25], ["Zr", "4c", 0, 0.8049, 0.25], ["Ir", "4c", 0, 0.4435, 0.25], ["Ir", "4c", 0, 0.6679, 0.25]], "relaxed_in": "r²SCAN", "starting_structure": "a calculated one from the Materials Project", "slab": {"atoms": 24, "thickness_A": 13.0, "surface_cell": {"a": 3.41, "b": 10.01, "gamma": 99.8}}}, "ground_state": {"method": "r²SCAN", "program": "dft", "energy_above_hull_meV_per_atom": 0, "magnetic_order": "none"}, "notes_on_the_results": {"notes": ["The cut breaks 23.8 Zr–Ir (2.77 to 2.82 Å), 14.9 Zr–Zr (3.25 to 3.51 Å) and 8.9 Ir–Ir (3.09 to 3.11 Å) bonds per nm², for the two new faces together."]}, "run_times": {"this_property": ["The learned potential PET-OMat, first guess at the structure, which DFT may not use (8 atoms): 8 s on 4 vCPUs (Intel Xeon).", "The learned potential PET-OMat, screening and relaxations of candidate slabs, 4 runs (at most 112 atoms): from 19 s (1 face) to 1.7 min (14 faces) on 16 vCPUs, summing to 2.9 min.", "r²SCAN relaxation in a fixed cell, 3 runs (cell with vacuum): from 21 s (16 atoms, 99 k-points, 5 steps) to 86 s (24 atoms, 44 k-points, 7 steps) on 16 vCPUs (AMD EPYC), summing to 2.9 min.", "r²SCAN single point, 6 runs: from 19 s (8 atoms, 1,440 k-points) to 47 s (24 atoms, 96 k-points, cell with vacuum) on 16 vCPUs (AMD EPYC), summing to 3.4 min.", "Together these used 2.5 vCPU-hours.", "These runs were for 3 cuts of its faces together."]}}